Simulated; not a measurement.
{"formula": "Ni5CoSe12", "space_group": "C2/m", "property": "orbital make-up of the electronic states", "method": {"name": "r²SCAN+rVV10, with Löwdin's projections of the states", "program": "our DFT code", "known_error": "In our tests on 61 crystals, our DFT code and VASP agreed within 0.05 eV on a centre and 1 point on a share nine times in ten, but another choice of orbitals often changes a share by 10 to 60% of itself, and typically moves a centre by 0.1 eV, or by 0.3 for an early metal's d and 0.7 for a metal's p."}, "notes": ["Our DFT code projects the states on free atoms' orbitals, made orthogonal by Löwdin's method, and our own script averages over energy, so counts and shares are approximate.", "A shell's centre is the mean energy of the middle 80% of its filled states, over all its element's atoms, and its marks are the means around their 10% and 90% points. Its count includes its share of the bonds, so a formally empty shell has one too.", "Energies are from the Fermi level, and states are counted down to −12 eV, or −17 for Se 4p. A shell may have gaps between its marks, so its centre is a mean and needn't be a level. Weight in a distant band can pull a mark far out, and the centre too.", "Densities of states are of both spins, and are converged to about 5%, except beside narrow peaks and in dips. Those at the Fermi level are averaged over about 0.1 eV, so beside a steep edge they take in its tail.", "The rest of the states lies in shells that aren't named, such as most elements' outer s, or in no orbital, as between the atoms. Most metals' empty p shells aren't projected on, so their neighbours' counts and shares take in part of that weight.", "These states are calculated without spin–orbit coupling, which would split Se 4p."], "structure": {"cell": {"a": 6.101, "b": 10.562, "c": 10.606, "beta": 100.95}, "sites": [["Ni", "2a", 0, 0, 0], ["Ni", "4g", 0, 0.3334, 0], ["Ni", "4h", 0, 0.1667, 0.5], ["Co", "2d", 0, 0.5, 0.5], ["Se", "4i", 0.1298, 0, 0.3838], ["Se", "4i", 0.2946, 0, 0.8819], ["Se", "8j", 0.1278, 0.3341, 0.3838], ["Se", "8j", 0.206, 0.1665, 0.1183]], "relaxed_in": "r²SCAN+rVV10", "starting_structure": "a calculated one from the Alexandria database"}, "values": {"filled_shells": {"Ni 3d": {"electrons_per_atom": 8.6, "centre_eV": -2.94, "lower_mark_eV": -4.6, "upper_mark_eV": -1.7}, "Co 3d": {"electrons_per_atom": 7.7, "centre_eV": -1.81, "lower_mark_eV": -4.0, "upper_mark_eV": -0.7}, "Se 4p": {"electrons_per_atom": 4.3, "centre_eV": -3.66, "lower_mark_eV": -6.0, "upper_mark_eV": -1.0}}, "states_at_the_fermi_level_per_eV_per_atom": 0.29, "mean_states_per_eV_per_atom_in_ranges_from_the_fermi_level": {"−1.5 to 0 eV": 0.56, "−0.3 to 0 eV": 0.27, "0 to 0.3 eV": 0.44, "0 to 1.5 eV": 0.72}, "shares_at_the_fermi_level_percent": {"Se 4p": 67, "Ni 3d": 24, "Co 3d": 5, "the rest": 4}, "states_at_the_fermi_level_per_eV_per_atom_of_its_element": {"Ni 3d": 0.25, "Co 3d": 0.24, "Se 4p": 0.29}}, "ground_state": {"method": "r²SCAN+rVV10", "program": "our DFT code", "energy_above_hull_meV_per_atom": 11, "magnetic_order": "none"}, "notes_on_the_results": {"notes": ["Within 1.5 eV of the Fermi level the density of states, per eV and atom and averaged over about 0.1 eV, is highest (1.14) at +1.35 eV. Within 1.5 eV of the Fermi level it is lowest (0.26) at −0.10 eV."]}, "run_times": {"this_property": ["Our DFT code, r²SCAN+rVV10 single point with density of states (18 atoms, 196 k-points, 1,183-point k-mesh for the density of states): 2.4 min on 16 vCPUs (Intel Xeon)."]}}